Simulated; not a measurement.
{"formula": "Ca(BH4)2", "space_group": "P4_2/m", "property": "electric field gradients and quadrupole couplings", "method": {"name": "r²SCAN", "program": "dft", "known_error": "In our tests on 74 crystals, 83 quadrupole couplings of various elements lay typically 10% from the measured ones, and within 25% four times in five, though small ones can be far off."}, "notes": ["The gradients are for atoms at rest. Vzz is the tensor's principal value of largest size. A coupling is the size of eQVzz/h, for the isotope's tabulated quadrupole moment Q (Stone, IAEA, INDC(NDS)-0833, 2021). A site's number counts its element's sites in the structure's order.", "Our tests had no ²H.", "The remaining notes are on the crystal's structure and ground state.", "The gap in r²SCAN is typically 20 to 30% too narrow, by our tests."], "caution": "Some of these results are doubtful; see the notes after them.", "values": {"sites": {"Ca": {"Vzz_1e21_V_per_m2": 1.72, "asymmetry": 0.86, "isotope": "43Ca", "quadrupole_coupling_size_MHz": 1.7, "highest_NQR_line_MHz": 0.335}, "B": {"Vzz_1e21_V_per_m2": -0.149, "asymmetry": 0.17, "Vzz_axis": "at right angles to c", "isotope": "11B", "quadrupole_coupling_size_MHz": 0.147, "highest_NQR_line_MHz": 0.074}, "H1": {"Vzz_1e21_V_per_m2": 1.85, "asymmetry": 0.14, "isotope": "2H", "quadrupole_coupling_size_MHz": 0.128, "highest_NQR_line_MHz": 0.1}, "H2": {"Vzz_1e21_V_per_m2": 1.8, "asymmetry": 0.17, "isotope": "2H", "quadrupole_coupling_size_MHz": 0.125, "highest_NQR_line_MHz": 0.099}, "H3": {"Vzz_1e21_V_per_m2": 1.76, "asymmetry": 0.15, "isotope": "2H", "quadrupole_coupling_size_MHz": 0.121, "highest_NQR_line_MHz": 0.096}}}, "structure": {"cell": {"a": 6.685, "c": 4.373}, "sites": [["Ca", "2c", 0, 0.5, 0], ["B", "4j", 0.2792, 0.1844, 0], ["H", "4j", 0.0981, 0.1734, 0], ["H", "4j", 0.3336, 0.0111, 0], ["H", "8k", 0.2733, 0.6599, 0.2742]], "relaxed_in": "r²SCAN", "starting_structure": "a calculated one from the Materials Project"}, "ground_state": {"method": "r²SCAN", "program": "dft", "energy_above_hull_meV_per_atom": 9, "magnetic_order": "none"}, "notes_on_the_results": {"notes": ["By Löwdin's projections, B's p orbital along the axis of Vzz holds 0.93 electrons, and the two across it 0.94 each on average. These counts move charge from anions to cations, so they compare only between sites with like neighbours, and to about 0.03 electron. In our tests an imbalance of under 0.2 electron followed the gradient poorly.", "Where the asymmetry is near 1, Vzz's sign and axis say little.", "The remaining notes are on the crystal's structure and ground state.", "The crystal's relaxation began in space group P-4 with 22 atoms in the primitive cell, and ended within 0.03 Å of the higher symmetry of space group P4_2/m.", "The crystal lies 9 meV per atom above another structure of this formula, one from the Materials Project in space group Fddd."]}, "run_times": {"this_property": ["r²SCAN single point with electric field gradients (22 atoms, 192 k-points): 8 s on 4 vCPUs (AMD EPYC).", "r²SCAN single point (22 atoms, 192 k-points): 15 s on 4 vCPUs (AMD EPYC).", "Together these used 92 vCPU-seconds."]}}